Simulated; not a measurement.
{"formula": "LaCu4Zn", "space_group": "F-43m", "property": "plasma frequency and Fermi velocity", "method": {"name": "r²SCAN", "program": "The DFT code and BoltzTraP2 26.3.1", "known_error": "In our tests on 28 metals, its plasma frequencies missed the measured ones by 13% in the median and were mostly too high, most of all in the magnets Fe and FeSn, at 1.7 and 2.6 times the measured."}, "notes": ["BoltzTraP2 interpolated the bands from 511 irreducible k-points. The sums over the Fermi surface are at 300 K, without spin–orbit coupling. The plasma frequency is Drude's, unscreened. All electrons are taken to have one mean free path λ, which isn't calculated. Correlations that make electrons heavier are left out."], "values": {"plasma_frequency_eV": 4.26, "rms_fermi_velocity_1e5_m_per_s": 4.56, "resistivity_times_mean_free_path_1e-16_ohm_m2": 13.0}, "structure": {"cell": {"a": 7.214}, "sites": [["La", "4a", 0, 0, 0], ["Cu", "16e", 0.6225, 0.6225, 0.6225], ["Zn", "4c", 0.25, 0.25, 0.25]], "relaxed_in": "r²SCAN", "starting_structure": "a calculated one from the Alexandria database"}, "ground_state": {"method": "r²SCAN", "program": "dft", "energy_above_hull_meV_per_atom": 47, "magnetic_order": "none"}, "notes_on_the_results": {"notes": ["On their own k-mesh, these sums have 0.52 states per eV and atom at the Fermi level."]}, "run_times": {"this_property": ["r²SCAN single point with band energies, 6 runs (6 atoms, 8×8×8 k-mesh): from 9 s (bands at 35 k-points) to 33 s (bands at 320 k-points) on 4 vCPUs (AMD EPYC), summing to 2.2 min.", "r²SCAN single point with band energies (6 atoms, 8×8×8 k-mesh, bands at 511 k-points): 11 s on 16 vCPUs (AMD EPYC).", "BoltzTraP2, band interpolation and Boltzmann transport, 4 runs (6 atoms, 4 bands): from 5 s (84 irreducible k-points) to 10 s (511 irreducible k-points) on 4 vCPUs (AMD EPYC), summing to 26 s.", "Together these used 14 vCPU-minutes."]}}